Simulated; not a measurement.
{"formula": "BaGa2Ge2O8", "space_group": "P2_1/c", "property": "point defect", "of": {"defect": "F on O's site", "site": ["O", "4e", 0.4297, 0.1906, 0.5746]}, "method": {"name": "HSE06 supercell at one k-point, with the atoms held where r²SCAN left them after a search in PBEsol, and corrected for its size", "program": "VASP 6.6.1, with our DFT code for the band gap and the permittivities, and pydefect 0.10.1 for the correction", "known_error": "Twenty donors' levels were 0.13 eV from measured ones on average, but the eight deeper than 0.1 eV were 0.3 off and the worst 1.2."}, "notes": ["The remaining notes are on the crystal's structure and ground state.", "The gap in r²SCAN is typically 20 to 30% too narrow, by our tests."], "caution": "Some of these results are doubtful; see the notes after them.", "structure": {"cell": {"a": 8.794, "b": 9.954, "c": 9.372, "beta": 90.32}, "sites": [["Ba", "4e", 0.2499, 0.0879, 0.1087], ["Ga", "4e", 0.0712, 0.6919, 0.0615], ["Ga", "4e", 0.4328, 0.0798, 0.7288], ["Ge", "4e", 0.0628, 0.0835, 0.7355], ["Ge", "4e", 0.4386, 0.6961, 0.065], ["O", "4e", 0.006, 0.0771, 0.3027], ["O", "4e", 0.0587, 0.6336, 0.6257], ["O", "4e", 0.0629, 0.1916, 0.5898], ["O", "4e", 0.2447, 0.0879, 0.8137], ["O", "4e", 0.2609, 0.6433, 0.0065], ["O", "4e", 0.4297, 0.1906, 0.5746], ["O", "4e", 0.4411, 0.6363, 0.624], ["O", "4e", 0.4928, 0.0896, 0.2992]], "relaxed_in": "r²SCAN", "starting_structure": "a measured one from the Crystallography Open Database"}, "values": {"host_band_gap_eV": 5.32, "stable_charges": [1, -1], "transition_levels": [{"charges": "+1/-1", "above_valence_band_eV": 4.1, "below_conduction_band_eV": 1.22}]}, "ground_state": {"method": "r²SCAN", "program": "our DFT code", "energy_above_hull_meV_per_atom": 0, "magnetic_order": "none"}, "notes_on_the_results": {"notes": ["Charges from +1 to −1 were calculated, in a supercell of 104 atoms whose images lie 12.8 Å apart. There, at one mean-value k-point, away from Γ, VASP relaxed 15 defect structures with PBEsol, and then, with r²SCAN, the best at each charge that the defect held. A relaxation stops, often at its first step in the second functional, once it is predicted to gain under 4 meV more in the first or 8 meV in the second, and that gain is counted. One that runs out of steps may have up to 50 meV left. The size correction (after Kumagai and Oba) uses a static permittivity of 7.1 to 7.3 by axis. Of three sites it is on the one that is lowest at a charge of +1, by 0.05 and 0.07 eV in PBEsol. Its other charges were started only there, and on another site its levels may differ. Of the eight sites that O has, only three were calculated.", "VASP then ran HSE06 on three of the defect's structures and on the perfect cell, with the atoms held. Those are the states that were stable in r²SCAN or might become so, and the hybrid hasn't tested any other charge. The valence-band top is the perfect cell's highest level, moved by r²SCAN's step from its k-point to the true top, and the gap of 5.3 eV is HSE06's by our DFT code.", "As the Fermi level rises through the gap, the defect's charge goes from +1 to −1. (+1/−1) lies 4.10 eV above the valence-band top and 1.22 eV below the conduction-band bottom. It takes more than one electron at once (negative U), and there the charge 0 lies 0.40 eV higher.", "Counting from the valence-band top, the study from r²SCAN's energies, in the same gap, has (+1/−1) at 3.91 eV.", "At a charge of +1, it has 1 Ge at 1.91 Å and 1 Ga at 1.94 Å, where O had 1 Ge at 1.75 Å and 1 Ga at 1.82 Å. At a charge of −1, it has 1 Ga at 2.09 Å, 1 O at 2.44 Å, 2 Ba at 2.56 to 2.99 Å and 2 Ge at 2.61 to 2.76 Å, where O had 1 Ge at 1.75 Å, 1 Ga at 1.82 Å and 1 Ba at 2.73 Å (of which 1 Ge is now 3.77 Å away), and lies 2.5 Å off the site, and one O atom has moved 1.0 Å off its site.", "At a charge of −1 it has moved so far that it is really an interstitial beside a vacancy. Only the nearest neighbours are listed, so longer bonds may be left out.", "HSE06 often makes so wide a gap too narrow, by a few tenths of an eV or, in the widest, by over 2 eV, so levels may lie further from one edge or both than is given, and one just inside the true gap may be missed.", "The remaining notes are on the crystal's structure and ground state.", "An estimate puts this formula's other structure higher. It rests on a stored DFT result in our DFT code's r²SCAN+rVV10, shifted by a fit to the scale of our DFT code's r²SCAN. Only the shift depends on a structure that a learned potential relaxed."]}, "run_times": {"this_property": ["Our DFT code, r²SCAN single point (52 atoms, 16 k-points): 18 s on 16 vCPUs (AMD EPYC).", "Our DFT code, HSE06 single point with band energies (52 atoms, 8 k-points, bands at 1 k-point): 3.6 min on 32 vCPUs (AMD EPYC).", "Our DFT code, r²SCAN single point with band energies (52 atoms, 24 k-points, bands at 4 k-points): 23 s on 16 vCPUs (AMD EPYC).", "Our DFT code, r²SCAN DFPT Γ-point phonons, permittivity and Born charges with their ground state (52 atoms, 16 k-points, further k-points of its own for the field's response): 4.8 min on 16 vCPUs (AMD EPYC).", "pydefect, finite-size charge corrections, 16 runs: 2 to 3 s each on 4 vCPUs, summing to 37 s.", "Its runs, timed or not, include those on the perfect crystal, and the semilocal search for the defect's structures."]}}